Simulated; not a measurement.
{"formula": "LiZnAs", "space_group": "F-43m", "property": "second-order optical susceptibility", "method": {"name": "r²SCAN perturbation theory to third order, for the electrons at low frequency with the ions held", "program": "The DFT code, with our own scripts for the figures over directions", "known_error": "In our tests on CdTe, ZnGeP₂, GaAs and ZnO, whose gaps in r²SCAN are under 1.5 eV, the largest entries were 1.2, 1.2, 1.35 and 3.2 times those measured with infrared light (ZnO's by Zu et al., arXiv:2304.14532), and a smaller entry was far rougher."}, "notes": ["The response has local fields but no excitons, and keeps r²SCAN's own gap, which is about 1.2 eV on its k-mesh, though a mesh can miss the band edges.", "d is half of χ⁽²⁾, in Voigt's notation with x, y and z along a, b and c. Symmetry, and Kleinman's at low frequency, gives the entries that aren't listed, and all change sign in the inverted crystal.", "A powder's d is Kurtz and Perry's root mean square over orientations, which ignores phase matching. The largest d is a size, without its sign.", "A direction in square brackets is a lattice vector's.", "The remaining notes are on the crystal's structure and ground state.", "The gap in r²SCAN is typically 20 to 30% too narrow, by our tests."], "caution": "The crystal's structure or ground state is in some doubt; see the notes after the results.", "values": {"powder_d_pm_per_V": 93.7, "largest_d_with_pump_and_harmonic_polarised_alike_pm_per_V": 128, "light_polarised_for_that_d": "along [111]", "d_pm_per_V": {"d14": -111}, "refractive_index": 3.198, "miller_ratio_pm_per_V": 0.119}, "structure": {"cell": {"a": 5.905}, "sites": [["Li", "4a", 0, 0, 0], ["Zn", "4b", 0.5, 0.5, 0.5], ["As", "4c", 0.25, 0.25, 0.25]], "relaxed_in": "r²SCAN", "starting_structure": "a calculated one from the Materials Project"}, "ground_state": {"method": "r²SCAN", "program": "dft", "energy_above_hull_meV_per_atom": 0, "magnetic_order": "none"}, "notes_on_the_results": {"notes": ["Miller's ratio is the powder's d over the cube of the mean linear susceptibility. The run bounds its own numerical error at 0.03 pm/V in an entry of d.", "The remaining notes are on the crystal's structure and ground state.", "Learned potentials relaxed some other structures of this formula and put them higher, and DFT didn't calculate them, so one may still be lower."]}, "run_times": {"this_property": ["r²SCAN DFPT Raman tensors and χ⁽²⁾ with their ground state (3 atoms, 6×6×6 k-mesh, 13×13×13 k-mesh for the density and further k-points of its own for the field's response): 35 s on 16 vCPUs (AMD EPYC)."]}}